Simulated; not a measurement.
{"formula": "Sr3CaTe4", "space_group": "Cmmm", "property": "relaxed structure and formation energy", "method": {"name": "r²SCAN+rVV10", "program": "dft", "known_error": "On compounds with a large volume per atom in our tests, it missed measured formation enthalpies by 0.06 eV per atom and volumes by 1.7% on average. Its competing phases and elements may have used any of our builds. Put on one zero, their energies agreed within 0.13 meV per atom in nine of ten, but about one magnetic run in fifty ended in another state."}, "notes": ["A learned potential took the relaxation's first steps, and DFT finished it. No distortion of lower symmetry was looked for, except any that an order of spins or orbitals brings, so the crystal may be unstable against one.", "The values with spin–orbit coupling rest on a further run, with no atom moved. All the others leave it out.", "The hull is built from a list of measured and predicted phases of these elements, in the same method. Most of those were relaxed by a learned potential and then loosely by DFT, which in a few left the potential's cell as it was.", "A label such as Sr1 counts that element's sites, in the structure's order.", "The formation energy is relative to fcc Sr (ferromagnetic in r²SCAN+rVV10, unlike the real metal; the moments lower that metal by about 8 meV per Sr atom), fcc Ca and trigonal Te.", "Our list of phases has no other structure of this formula, so none was compared.", "The gap in r²SCAN+rVV10 is typically 20 to 30% too narrow, by our tests.", "With spin–orbit coupling a gap in r²SCAN+rVV10 is usually too narrow, so it needn't be nearer the real one than the gap without."], "structure": {"cell": {"a": 9.32, "b": 13.178, "c": 4.659}, "sites": [["Sr", "2a", 0, 0, 0], ["Sr", "4f", 0.25, 0.25, 0.5], ["Ca", "2b", 0.5, 0, 0], ["Te", "4h", 0.2584, 0, 0.5], ["Te", "4i", 0, 0.2543, 0]], "relaxed_in": "r²SCAN+rVV10", "before_relaxation": {"source": "a calculated one from the Alexandria database", "space_group": "Cmmm", "cell": {"a": 9.397, "b": 13.29, "c": 4.7}, "sites": [["Sr", "2a", 0, 0, 0], ["Sr", "4f", 0.25, 0.25, 0.5], ["Ca", "2b", 0.5, 0, 0], ["Te", "4h", 0.2585, 0, 0.5], ["Te", "4i", 0, 0.2544, 0]]}}, "values": {"formation_energy_eV_per_atom": -2.003, "energy_above_hull_meV_per_atom": 8, "cohesive_energy_eV_per_atom": 4.26, "band_gap_eV": 2.02, "gap_is_direct": true, "least_direct_gap_eV": 2.02, "density_g_per_cm3": 4.72, "volume_Å3_per_atom": 35.76, "magnetic_order": "none", "formation_energy_with_spin_orbit_eV_per_atom": -1.995, "band_gap_with_spin_orbit_eV": 1.75, "least_direct_gap_with_spin_orbit_eV": 1.75, "dimensions_of_bonding": 3, "is_polar": false, "nearest_neighbours_Å": {"Ca–Te": 3.24, "Sr–Te": 3.3}, "neighbours": {"Sr1": "6 Te at 3.35 Å [SrTe₆ octahedron]", "Sr2": "6 Te at 3.30 Å [SrTe₆ octahedron]", "Ca": "6 Te at 3.24 Å [CaTe₆ octahedron]", "Te1": "2 Ca at 3.24 Å and 4 Sr (2 at 3.30 and 2 at 3.35 Å)", "Te2": "1 Ca at 3.24 Å and 5 Sr (4 at 3.30 and 1 at 3.35 Å)"}, "lowest_mixture_of_other_formulas": [{"formula": "SrTe", "space_group": "Fm-3m", "share_of_atoms": 0.75, "formation_energy_eV_per_atom": -2.04, "structure_is_from": "the Materials Project"}, {"formula": "CaTe", "space_group": "Fm-3m", "share_of_atoms": 0.25, "formation_energy_eV_per_atom": -1.927, "structure_is_from": "the Materials Project"}], "energy_above_that_mixture_meV_per_atom": 8}, "notes_on_the_results": {"notes": ["Through its 6 Te, Sr1 shares edges with 10 Sr and 2 Ca, and corners with 6 Ca. Through its 6 Te, Sr2 shares edges with 8 Sr and 4 Ca, and corners with 6 Sr (Sr–Te–Sr 177 to 178°). Through its 6 Te, Ca shares edges with 10 Sr and 2 Ca, and corners with 6 Sr.", "The relaxed crystal is itself among the listed phases, one from Alexandria.", "No moments survive from a start with parallel spins.", "The band gap is direct, at Γ. The conduction bands are as low at the zone-boundary point k = (0, 1, 0.5), to within 0.01 eV. Here k is in the reciprocal axes of the conventional cell."]}, "run_times": {"relaxation_and_ground_state": ["The learned potential PET-MAD, first guess at the structure, which DFT may not use (8 atoms): 16 s on 4 vCPUs (Intel Xeon).", "r²SCAN+rVV10 single point, 2 runs (8 atoms): 10 s (24 k-points) and 11 s (32 k-points, spin-polarised) on 4 vCPUs (AMD EPYC).", "r²SCAN+rVV10 relaxation (8 atoms, 32 k-points, 5 steps): 16 s on 4 vCPUs (AMD EPYC).", "r²SCAN+rVV10 relaxation (8 atoms, 128 k-points, 2 steps): 9 s on 16 vCPUs (AMD EPYC).", "r²SCAN+rVV10 single point with band energies (8 atoms, 32 k-points, bands at 79 k-points): 10 s on 16 vCPUs (AMD EPYC).", "r²SCAN+rVV10 single point with band energies (8 atoms, 32 k-points, bands at 22 k-points): 15 s on 4 vCPUs (AMD EPYC).", "r²SCAN+rVV10+SOC single point with band energies, 2 runs (8 atoms, 24 k-points): 10 s (bands at 10 k-points) and 15 s (with a search for the band edges over many further k-points) on 16 vCPUs (AMD EPYC).", "Together these used 16 vCPU-minutes."]}}